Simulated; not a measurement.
{"formula": "Y2Fe3Ge5", "space_group": "Ibam", "property": "relaxed structure and formation energy", "method": {"name": "r²SCAN", "program": "dft", "known_error": "On magnetic metals in our tests, it missed measured formation enthalpies by 0.08 eV per atom and volumes by 2% on average. Its competing phases and elements may have used any of our builds. Put on one zero, their energies agreed within 0.13 meV per atom in nine of ten, but about one magnetic run in fifty ended in another state."}, "notes": ["A learned potential took the relaxation's first steps, and DFT finished it. No distortion of lower symmetry was looked for, except any that an order of spins or orbitals brings, so the crystal may be unstable against one.", "The hull is built from a list of measured and predicted phases of these elements, in the same method. Most of those were relaxed by a learned potential and then loosely by DFT, which in a few left the potential's cell as it was.", "In our tests the cohesive energies of 22 transition metals missed by 0.4 eV per atom on average, and a compound carries its elements' errors in proportion.", "The states at the Fermi level are averaged over about 0.1 eV.", "A label such as Fe1 counts that element's sites, in the structure's order.", "The formation energy is relative to hcp Y (ferromagnetic in r²SCAN, unlike the real metal; the moments lower that metal by about 40 meV per Y atom), ferromagnetic bcc Fe and diamond Ge.", "Our list of phases has no other structure of this formula, so none was compared.", "r²SCAN puts the magnetic metals Cr, Fe and Co too low in energy beside many of their compounds, so one that has been made can seem unstable, most of all where that element is among its competing phases. In our tests, the formation energies of CoSb, Co₂P, Zr₂Co, HfCo₂, FeGe, FeSi and Cr₃Si lay about 0.1 to 0.2 eV per atom above measured ones, but those of Pt's alloys with Cr or Fe (CrPt₃, FePt, FePt₃ and Fe₃Pt) lay about as far below.", "r²SCAN can give a metal moments that are too large, or that the real one lacks, and can choose the wrong order."], "caution": "Some of these results are doubtful; see the notes after them.", "values": {"formation_energy_eV_per_atom": -0.395, "energy_above_hull_meV_per_atom": 63, "cohesive_energy_eV_per_atom": 4.56, "band_gap_eV": 0.0, "states_at_fermi_level_per_eV_per_atom": 0.4, "unenhanced_sommerfeld_coefficient_mJ_per_K2_per_mol_of_atoms": 0.94, "density_g_per_cm3": 7.08, "volume_Å3_per_atom": 16.62, "magnetic_order": "antiferromagnetic", "kind_of_order_is_decided_in_this_method": true, "net_moment_μB_per_formula_unit": 0.0, "dimensions_of_bonding": 3, "is_polar": false, "nearest_neighbours_Å": {"Fe–Ge": 2.33, "Y–Ge": 2.96}, "neighbours": {"Y": "10 Ge at 2.96 to 3.30 Å and 4 Fe (1 at 3.10, 2 at 3.16 and 1 at 3.18 Å)", "Fe1": "6 Ge (4 at 2.51 and 2 at 2.62 Å) and 2 Fe at 2.83 Å", "Fe2": "5 Ge (1 at 2.33 and 4 at 2.39 Å) and 4 Y (1 at 3.10, 2 at 3.16 and 1 at 3.18 Å)", "Ge1": "4 Fe at 2.39 Å, 2 Ge at 2.83 Å and 4 Y at 3.15 Å", "Ge2": "3 Fe (2 at 2.39 and 1 at 2.62 Å), 4 Ge (2 at 2.67 and 2 at 2.83 Å) and 4 Y (2 at 3.08 and 2 at 3.21 Å)", "Ge3": "3 Fe (1 at 2.33 and 2 at 2.51 Å), 2 Ge at 2.67 Å and 4 Y (1 at 2.96, 2 at 3.00 and 1 at 3.30 Å)"}, "shortest_distances_of_other_pairs_Å": {"Y–Y": 3.94}, "lowest_mixture_of_other_formulas": [{"formula": "YFe2Ge2", "space_group": "I4/mmm", "share_of_atoms": 0.75, "formation_energy_eV_per_atom": -0.473, "structure_is_from": "the Materials Project"}, {"formula": "Y3Ge5", "space_group": "Fdd2", "share_of_atoms": 0.133, "formation_energy_eV_per_atom": -0.774, "structure_is_from": "the Materials Project"}, {"formula": "Ge", "share_of_atoms": 0.117}], "energy_above_that_mixture_meV_per_atom": 63}, "structure": {"cell": {"a": 9.655, "b": 12.179, "c": 5.653}, "sites": [["Y", "8j", 0.2337, 0.3617, 0], ["Fe", "4a", 0, 0, 0.25], ["Fe", "8j", 0.0873, 0.6428, 0], ["Ge", "4b", 0.5, 0, 0.25], ["Ge", "8g", 0, 0.2149, 0.25], ["Ge", "8j", 0.1787, 0.0945, 0]], "relaxed_in": "r²SCAN", "before_relaxation": {"source": "a calculated one from the Alexandria database", "space_group": "Ibam", "cell": {"a": 9.581, "b": 12.094, "c": 5.622}, "sites": [["Y", "8j", 0.2305, 0.3579, 0], ["Fe", "4a", 0, 0, 0.25], ["Fe", "8j", 0.0902, 0.6458, 0], ["Ge", "4b", 0.5, 0, 0.25], ["Ge", "8g", 0, 0.2108, 0.25], ["Ge", "8j", 0.1767, 0.0859, 0]]}}, "notes_on_the_results": {"notes": ["The relaxed crystal is itself among the listed phases, one built by analogy with a form of Y₂Ru₃Ge₅.", "In its magnetic order, a distortion strains the crystal by up to 0.7% and shifts atoms by up to 0.10 Å, which is averaged out in the structure that is given."]}, "run_times": {"relaxation_and_ground_state": ["The learned potential PET-OMat, first guess at the structure, which DFT may not use (20 atoms): 12 s on 4 vCPUs (Intel Xeon).", "r²SCAN single point, 2 runs (20 atoms): 23 s (144 k-points, light settings) and 28 s (32 k-points, spin-polarised) on 4 vCPUs (AMD EPYC).", "r²SCAN single point, 34 runs (spin-polarised): from 15 s (20 atoms, 144 k-points, light settings) to 3.0 min (40 atoms, 80 k-points, light settings) on 16 vCPUs, summing to 40 min.", "r²SCAN relaxation, 6 runs (spin-polarised): from 46 s (20 atoms, 135 k-points, 7 steps) to 5.7 min (40 atoms, 60 k-points, 9 steps) on 16 vCPUs, summing to 16 min.", "r²SCAN single point with band energies (40 atoms, 150 k-points, bands at 132 k-points, spin-polarised): 5.1 min on 16 vCPUs (Intel Xeon).", "Together these used 16 vCPU-hours."]}}